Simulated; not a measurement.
{"formula": "TlSrPS4", "space_group": "Pnma", "property": "lattice thermal conductivity", "of": {"temperature_K": 600}, "method": {"name": "the phonons' Boltzmann equation with three-phonon, four-phonon and isotope scattering, and wave-like tunnelling between branches, on forces from r²SCAN+rVV10", "program": "The DFT code, phono3py 4.13 and FourPhonon 1.3, with our own scripts for the force constants", "known_error": "In our tests near 300 K, some in PBEsol, crystals that were too anharmonic for this method or had imaginary modes came out at 0.3 to 4 times the measured value."}, "notes": ["An element's sites are numbered in the order in which the structure lists them.", "Wavevectors q are in the reciprocal axes of the conventional cell.", "The vibrations are calculated without spin–orbit coupling, which can shift them with such heavy atoms.", "The remaining notes are on the crystal's structure and ground state.", "The gap in r²SCAN+rVV10 is typically 20 to 30% too narrow, by our tests.", "With spin–orbit coupling a gap in r²SCAN+rVV10 is usually too narrow, so it needn't be nearer the real one than the gap without."], "caution": "Some of these results are doubtful; see the notes after them.", "structure": {"cell": {"a": 12.415, "b": 6.585, "c": 8.667}, "sites": [["Tl", "4c", 0.1057, 0.25, 0.1256], ["Sr", "4c", 0.1373, 0.25, 0.6094], ["P", "4c", 0.3486, 0.25, 0.8754], ["S", "4c", 0.432, 0.25, 0.0786], ["S", "4c", 0.4452, 0.25, 0.6853], ["S", "8d", 0.2489, 0.0019, 0.8655]], "relaxed_in": "r²SCAN+rVV10", "starting_structure": "a measured one from the Crystallography Open Database"}, "values": {"conductivity_W_per_m_K": null}, "ground_state": {"method": "r²SCAN+rVV10", "program": "dft", "energy_above_hull_meV_per_atom": 0, "magnetic_order": "none"}, "notes_on_the_results": {"notes": ["The conductivity isn't settled, since at 600 K the calculated widths of its phonons are on average 19.3% of their frequencies, counting none as over 100%, and we trust this perturbation theory only up to 8%. Without four-phonon scattering, whose calculated rates are unsure once they are so high, the mean width would be 10.8%. The fitted force constants give no imaginary phonon.", "The solution itself came to 0.35 W/(m K), as a mean over directions. That and the figures below may be far off, and count as no values. In our tests, crystals that were too anharmonic mostly came out at 0.4 to 0.9 times their measured conductivities, but CuI at 4 times. The force constants were fitted to the forces in 50 randomly displaced supercells, with Born charges found by perturbation theory with r²SCAN.", "By direction, the solution came to 0.33 W/(m K) along a, 0.38 along b and 0.34 along c.", "The heat capacity is 1.58 MJ/(m³ K). In displacements as large as classical thermal motion's, the cubic forces are 25% of the harmonic ones. The strongest bonds set that figure, which says little of a loosely held atom. Over all the modes, most of which carry little heat, the phonons' widths are on average 19.3% of their frequencies, and would be 10.8% without four-phonon scattering. Four-phonon collisions make 31% of the scattering of those that carry the heat.", "Half of the heat is carried by phonons below 23 cm⁻¹, and nine tenths below 224, in a spectrum that reaches 587 and whose widest gap runs from 302 to 416. Half is carried by free paths of over 3.2 nm, in modes that hold 0.72% of the heat capacity. Half is carried by phonons that are faster than 1.4 km/s, and half by those that live longer than 2.4 ps. These medians follow whichever modes still carry the heat, so more scattering can raise them.", "By frequency, in steps of 50 cm⁻¹ from zero, the shares of the heat are 71, 10, 5, 3, 2 and 5%, with 5% above 300. By branch, counted from the lowest at each wavevector, the first 6 carry 27, 18, 9, 9, 1 and 1%, and the other 78 together 36%.", "These are the 8 modes with the largest shares of the heat on this mesh of 175 wavevectors, each with its number of equivalent wavevectors, its frequency, speed and lifetime, and their joint share: branch 1 at q = (1/5, 0, 1/5), ×4, 11 cm⁻¹, 2.0 km/s, 7.8 ps, 5.8%; branch 3 at q = (1/5, 0, 0), ×2, 14 cm⁻¹, 2.5 km/s, 12 ps, 4.9%; branch 4 at q = (0, 0, 1/5), ×2, 23 cm⁻¹, 2.8 km/s, 4.3 ps, 3.7%; branch 1 at q = (1/5, 1/7, 1/5), ×8, 16 cm⁻¹, 1.5 km/s, 4.7 ps, 3.4%; branch 2 at q = (0, 0, 1/5), ×2, 17 cm⁻¹, 2.0 km/s, 6.6 ps, 3.1%; branch 2 at q = (0, 1/7, 0), ×2, 14 cm⁻¹, 1.9 km/s, 8.0 ps, 3.0%; branch 1 at q = (0, 1/7, 1/5), ×4, 19 cm⁻¹, 1.7 km/s, 5.6 ps, 2.7%; branch 1 at q = (2/5, 0, 1/5), ×4, 14 cm⁻¹, 1.5 km/s, 8.1 ps, 2.5%. The modes nearest Γ also stand for the longer waves that the mesh misses, so their shares, and those of the lowest frequencies, depend on the mesh. The four-phonon rates are sampled at random, so the lifetime and share of a mode that is scattered mostly that way can be far off.", "It would be 26% higher without four-phonon scattering, the same with one isotope of each element, and the same by relaxation times, which treat every collision as resisting the flow. Tunnelling between modes gives 64% of it, or 0.22 W/(m K), which is left out of the shares of the heat above. Our own correction for the longest sound waves, which phono3py's mesh samples poorly, gives 5% of the conductivity. In grains of 100 nm, whose walls scatter every phonon, it is 0.34 W/(m K), or 97% as much. That includes 0.22 W/(m K) of tunnelling, which was calculated again with the walls' scattering added to the modes' widths. Of the heat in those grains, tunnelling aside, half is carried below 25 cm⁻¹ and nine tenths below 250, and the lowest three branches carry 52%. With tunnelling, the conductivity within such a grain is 0.33 W/(m K) along a, 0.37 along b and 0.33 along c. Tunnelling isn't calculated again for the mean values without four-phonon scattering and with one isotope of each element, but is held at 0.22 W/(m K).", "By the fitted force constants, the lowest optical mode at Γ is 21 cm⁻¹, moving the atoms mostly along b, with 59% of its kinetic energy on Tl, 28% on Sr and 12% on S; and the lowest mode of the waves that double the cell, at q = (1/2, 0, 0), is 15 cm⁻¹, moving the atoms mostly along b, with 56% of its kinetic energy on Tl, 25% on Sr and 15% on S (10% on S3). Under 40 cm⁻¹ the fit can be off by tens of cm⁻¹, and can hide a weak instability. A mode can be low because its atoms are heavy, so these shares needn't show which atom is held most loosely.", "At 600 K its phonons are strongly damped. Heat then also shifts their frequencies, which is left out, and can change the value by a third or more.", "A separate calculation of its harmonic spectrum, by frozen waves, found no imaginary mode at its own wavevectors."]}, "run_times": {"this_property": ["Drawing of randomly displaced supercells: 2 s on 4 vCPUs (AMD EPYC).", "r²SCAN+rVV10 single point, 54 runs: from 13 s (84 atoms, 4 k-points) to 59 s (140 atoms, 2×2×2 k-mesh) on 16 vCPUs, summing to 22 min.", "r²SCAN DFPT permittivity and Born charges with their ground state (28 atoms, 24 k-points, further k-points of its own for the field's response): 80 s on 16 vCPUs (AMD EPYC).", "phono3py and FourPhonon, phonon Boltzmann transport with three-phonon scattering and randomly sampled four-phonon processes, after a fit of force constants to given forces (28 atoms, 175 three-phonon q-points): 5.7 min on 16 vCPUs (AMD EPYC).", "Together these used 7.6 vCPU-hours."]}}